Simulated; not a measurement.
{"formula": "Bi2Ti2O7", "space_group": "C2/m", "property": "point defect", "of": {"defect": "O vacancy", "site": ["O", "8j", 0.2254, 0.3279, 0.7408]}, "method": {"name": "r²SCAN supercell at one k-point, searched from several starting structures in PBEsol, corrected for its size, and set against HSE06's band edges", "program": "VASP 6.6.1, with our DFT code for the band edges and the permittivity, and pydefect 0.10.1 for the correction", "known_error": "Seven anion vacancies' levels were 0.6 eV from measured ones on average; formation energies were 0.5 eV off for Schottky and Frenkel pairs, nearly all in halides, and a like calculation of neutral oxygen vacancies was 0.8 eV off."}, "notes": ["Charges from +2 to −2 were calculated, in a supercell of 66 atoms whose images lie 9.7 Å apart. There, at one mean-value k-point, away from Γ, VASP relaxed eleven defect structures with PBEsol, and then, with r²SCAN, the best at each charge that the defect held. A relaxation stops, often at its first step in the second functional, once it is predicted to gain under 4 meV more in the first or 8 meV in the second, and that gain is counted. One that runs out of steps may have up to 50 meV left. The size correction (after Kumagai and Oba) uses a static permittivity of 14 to 42 by axis. Of two sites it is on the one that is lowest at a charge of +2, by 1.35 eV in PBEsol. Its other charges were started only there, and on another site its levels may differ.", "The remaining notes are on the crystal's structure and ground state.", "With spin–orbit coupling a gap in r²SCAN is usually too narrow, so it needn't be nearer the real one than the gap without."], "caution": "Some of these results are doubtful; see the notes after them.", "structure": {"cell": {"a": 7.598, "b": 8.203, "c": 5.18, "beta": 96.2}, "sites": [["Bi", "4g", 0, 0.2845, 0], ["Ti", "4i", 0.2391, 0, 0.4594], ["O", "2c", 0, 0, 0.5], ["O", "4i", 0.3922, 0, 0.7719], ["O", "8j", 0.2254, 0.3279, 0.7408]], "relaxed_in": "r²SCAN", "starting_structure": "a calculated one from the Alexandria database"}, "values": {"host_band_gap_eV": 3.86, "stable_charges": [2, 0, -1, -2], "further_charges_may_be_stable": true, "transition_levels": [{"charges": "+2/0", "above_valence_band_eV": 2.89, "below_conduction_band_eV": 0.97}, {"charges": "0/-1", "above_valence_band_eV": 3.27, "below_conduction_band_eV": 0.59}, {"charges": "-1/-2", "above_valence_band_eV": 3.54, "below_conduction_band_eV": 0.32}], "formation_energy_with_fermi_level_at_valence_band_top_eV": {"+2": -3.39, "0": 2.38, "-1": 5.66, "-2": 9.19}, "formation_energy_with_fermi_level_in_mid_gap_eV": 0.46, "growth_for_these_energies": {"favours_the_defect": "most", "chemical_potentials_from_elements_at_0_K_eV": {"O": -2.25}, "in_equilibrium_with": ["the phases into which the crystal would decompose, in its place", "elemental Bi", "solid Bi₄Ti₃O₁₂ from the Materials Project", "solid Bi₂Ti₄O₁₁ from the Materials Project"]}, "opposite_growth": {"chemical_potentials_from_elements_at_0_K_eV": {"O": -1.1}, "in_equilibrium_with": ["the phases into which the crystal would decompose, in its place", "O₂ gas at 1000 K and 1 bar"], "adds_to_formation_energy_eV": 1.15}, "unpaired_electrons": {"+2": 0, "0": 0, "-1": 1, "-2": 0}}, "ground_state": {"method": "r²SCAN", "program": "our DFT code", "energy_above_hull_meV_per_atom": 47, "magnetic_order": "none"}, "notes_on_the_results": {"notes": ["Aligned by the mean electrostatic potential, HSE06's valence-band top lies 0.40 eV below r²SCAN's, and its conduction-band bottom 0.36 eV above r²SCAN's, whose gap is 3.10 eV with the supercell's settings. These values leave out spin–orbit coupling, which narrows the ground state's gap by 0.32 eV. Unless it is said below, a deep level stays put while those edges move, so its depth changes by that edge's shift.", "The level (+2/0) takes more than one electron at once, but there the charge +1 lies 0.10 eV higher with its electron self-trapped (and its self-interaction taken out), so near that a negative U isn't shown.", "At a charge of +2, one Ti atom nearby moves 1.0 Å away from the site, and then has 4 O at 1.76 to 1.87 Å. At a charge of 0, its nearest Ti (at first 1.79 Å away) moves about 0.2 Å inwards. At a charge of −1, with one unpaired electron and 54% of the atoms' spin on one Ti, its nearest Ti (at first 1.79 Å away) moves about 0.3 Å inwards. At a charge of −2, its nearest Ti (at first 1.79 Å away) moves about 0.35 Å inwards.", "These energies put the crystal 47 meV per atom above its competing phases of other formulas, so it is taken as level with them, which narrows the chemical potentials' range or fixes them.", "The following capture's numbers are only for information, and aren't settled, since one of its two states is never stable. At a charge of +1 the defect can capture a hole from the valence-band top, which frees 2.99 eV. The atoms then move, by 5.2 amu^½ Å in mass-weighted distance, and give 1.23 eV to phonons, so the emission peaks at 1.76 eV. Of that relaxation, 0.29 eV is the correction for the cell's size, mostly for the ions' polarisation beyond it. The motion and its forces are only those within the cell. By the forces that set off that motion, the phonons' mean energy is 44 meV, and so the Huang–Rhys factor is 28. That makes the band 0.55 eV wide at half its height in the cold, and 0.66 eV at 300 K. The two states' parabolas cross 0.63 eV up, which is the classical barrier to capture without light. Any error in HSE06's gap passes into these energies. This capture is at the level (+2/+1), 2.99 eV above the valence-band top and 0.87 eV below the conduction-band bottom. That isn't among the levels above, since the state at a charge of +1 misses being stable by 0.10 eV where it comes nearest. In that state the electron traps itself. 60% of its orbital is on one Bi, with 7% on one O and 6% on one Ti nearby. The Bi's 5 bonds to O, of 2.12 to 2.65 Å, change by between −0.16 and +0.42 Å. The Bi moves 0.32 Å relative to those neighbours.", "It didn't settle on every site, so a lower one may have been missed.", "With the Fermi level at the valence-band top, the formation energy is −0.41 eV at a charge of +1. By these runs that charge is never stable.", "O₂ is taken as no richer than at 1000 K and 1 bar, and all else is at 0 K. With the Fermi level less than 1.70 eV above the valence-band top its energy is below zero, so it would form until it had pushed the Fermi level back.", "The level (−1/−2) lies inside r²SCAN's own conduction band, and would leave the gap if it moved with that edge to HSE06's. By this method, the last electron at a charge of −2 is bound hardly more deeply, if at all, than one that traps itself in the perfect crystal, which gains 0.31 eV with its self-interaction avoided. So it may belong or pass to the host, and that charge may not be stable. Only the nearest neighbours are listed, so longer bonds may be left out. In such a compound of Bi and Ti, HSE06's gap may be too wide as well as too narrow, and the levels' depths err with it. The edges' error also passes into the formation energies of charged states, and of those with a shallow or localised carrier.", "The remaining notes are on the crystal's structure and ground state.", "Another structure of this formula, one from the Materials Project in space group Pna2_1, lies 29 meV per atom below the crystal.", "Without spin–orbit coupling, a wide gap in r²SCAN of an oxide of Bi is typically within about 10% of the measured edge of absorption."]}, "run_times": {"this_property": ["Our DFT code, r²SCAN single point (11 atoms, 54 k-points): 7 s on 4 vCPUs (AMD EPYC).", "Our DFT code, HSE06 single point with band energies (11 atoms, 36 k-points, bands at 4 k-points): 45 s on 16 vCPUs (AMD EPYC).", "Our DFT code, r²SCAN single point with band energies (11 atoms, 128 k-points, bands at 4 k-points): 8 s on 4 vCPUs (AMD EPYC).", "Our DFT code, r²SCAN DFPT Γ-point phonons, permittivity and Born charges with their ground state (11 atoms, 54 k-points, further k-points of its own for the field's response): 20 s on 16 vCPUs (AMD EPYC).", "pydefect, finite-size charge corrections, 21 runs: 2 to 5 s each on 4 vCPUs, summing to 53 s.", "Its runs, timed or not, include those on the perfect crystal, and any on an element, but not those behind its hull of competing phases."]}}